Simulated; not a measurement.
{"formula": "HfCo4Ga", "space_group": "F-43m", "property": "relaxed structure and formation energy", "method": {"name": "r²SCAN", "program": "dft", "known_error": "On magnetic metals in our tests, it missed measured formation enthalpies by 0.08 eV per atom and volumes by 2% on average. Its competing phases and elements may have used any of our builds. Put on one zero, their energies agreed within 0.13 meV per atom in nine of ten, but about one magnetic run in fifty ended in another state."}, "notes": ["A learned potential took the relaxation's first steps, and DFT finished it. No distortion of lower symmetry was looked for, except any that an order of spins or orbitals brings, so the crystal may be unstable against one.", "The values with spin–orbit coupling rest on a further run, with no atom moved and the spins started along c. All the others leave it out.", "The hull is built from a list of measured and predicted phases of these elements, in the same method. Most of those were relaxed by a learned potential and then loosely by DFT, which in a few left the potential's cell as it was.", "In our tests the cohesive energies of 22 transition metals missed by 0.4 eV per atom on average, and a compound carries its elements' errors in proportion.", "The states at the Fermi level are averaged over about 0.1 eV.", "The formation energy is relative to hcp Hf, ferromagnetic fcc Co (lower in r²SCAN than its usual form) and α-Ga.", "Our list of phases has no other structure of this formula, so none was compared.", "r²SCAN puts the magnetic metals Cr, Fe and Co too low in energy beside many of their compounds, so one that has been made can seem unstable, most of all where that element is among its competing phases. In our tests, the formation energies of CoSb, Co₂P, Zr₂Co, HfCo₂, FeGe, FeSi and Cr₃Si lay about 0.1 to 0.2 eV per atom above measured ones, but those of Pt's alloys with Cr or Fe (CrPt₃, FePt, FePt₃ and Fe₃Pt) lay about as far below.", "r²SCAN can give a metal moments that are too large, or that the real one lacks, and can choose the wrong order."], "structure": {"cell": {"a": 6.773}, "sites": [["Hf", "4a", 0, 0, 0], ["Co", "16e", 0.6254, 0.6254, 0.6254], ["Ga", "4c", 0.25, 0.25, 0.25]], "relaxed_in": "r²SCAN", "before_relaxation": {"source": "a calculated one from the Alexandria database", "space_group": "F-43m", "cell": {"a": 6.744}, "sites": [["Hf", "4a", 0, 0, 0], ["Co", "16e", 0.6242, 0.6242, 0.6242], ["Ga", "4c", 0.25, 0.25, 0.25]]}}, "values": {"formation_energy_eV_per_atom": -0.203, "energy_above_hull_meV_per_atom": 102, "cohesive_energy_eV_per_atom": 4.89, "band_gap_eV": 0.0, "states_at_fermi_level_per_eV_per_atom": 1.44, "unenhanced_sommerfeld_coefficient_mJ_per_K2_per_mol_of_atoms": 3.39, "density_g_per_cm3": 10.34, "volume_Å3_per_atom": 12.95, "magnetic_order": "ferromagnetic", "kind_of_order_is_decided_in_this_method": true, "net_moment_μB_per_formula_unit": 6.19, "formation_energy_with_spin_orbit_eV_per_atom": -0.204, "band_gap_with_spin_orbit_eV": 0.0, "states_at_fermi_level_with_spin_orbit_per_eV_per_atom": 1.36, "dimensions_of_bonding": 3, "is_polar": false, "nearest_neighbours_Å": {"Co–Co": 2.39, "Co–Ga": 2.81, "Hf–Co": 2.81}, "neighbours": {"Hf": "12 Co at 2.81 Å and 4 Ga at 2.93 Å", "Co": "6 Co (3 at 2.39 and 3 at 2.40 Å), 3 Hf at 2.81 Å and 3 Ga at 2.81 Å [icosahedron]", "Ga": "12 Co at 2.81 Å and 4 Hf at 2.93 Å"}, "lowest_mixture_of_other_formulas": [{"formula": "Co2HfGa", "space_group": "Fm-3m", "share_of_atoms": 0.667, "formation_energy_eV_per_atom": -0.457, "structure_is_from": "the Materials Project"}, {"formula": "Co", "share_of_atoms": 0.333}], "energy_above_that_mixture_meV_per_atom": 102}, "run_times": {"relaxation_and_ground_state": ["The learned potential PET-OMat, first guess at the structure, which DFT may not use (6 atoms): 11 s on 4 vCPUs (AMD EPYC).", "r²SCAN single point, 12 runs: from 7 s (6 atoms, 8×8×8 k-mesh, light settings) to 43 s (12 atoms, 256 k-points, spin-polarised, light settings) on 4 vCPUs, summing to 4.3 min.", "r²SCAN single point (12 atoms, 864 k-points, spin-polarised): 24 s on 16 vCPUs (AMD EPYC).", "r²SCAN relaxation (6 atoms, 8×8×8 k-mesh, spin-polarised, 9 steps): 30 s on 4 vCPUs (AMD EPYC).", "r²SCAN relaxation, 4 runs (spin-polarised): from 11 s (6 atoms, 8×8×8 k-mesh, 2 steps) to 40 s (12 atoms, 256 k-points, 8 steps) on 16 vCPUs (AMD EPYC), summing to 97 s.", "r²SCAN single point (6 atoms, 8×8×8 k-mesh, spin-polarised, light settings): 22 s on 4 vCPUs (AMD EPYC).", "r²SCAN single point with band energies (6 atoms, 12×12×12 k-mesh, bands at 108 k-points, spin-polarised): 37 s on 4 vCPUs (AMD EPYC).", "r²SCAN single point with density of states (6 atoms, 6×6×6 k-mesh, 12×12×12 k-mesh for the density of states, spin-polarised): 19 s on 4 vCPUs (AMD EPYC).", "r²SCAN+SOC single point with density of states (6 atoms, 6×6×6 k-mesh, 12×12×12 k-mesh for the density of states): 25 s on 16 vCPUs (Intel Xeon).", "Together these used 64 vCPU-minutes."]}}